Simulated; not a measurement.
{"formula": "RuMo2Se4", "space_group": "P-1", "property": "point defect", "of": {"defect": "Mo vacancy", "site": ["Mo", "2i", 0.2633, 0.4589, 0.5906]}, "method": {"name": "r²SCAN supercell at one k-point, searched from several starting structures in PBEsol, corrected for its size, and set against HSE06's band edges", "program": "VASP 6.6.1, with our DFT code for the band edges and the permittivity, and pydefect 0.10.1 for the correction"}, "notes": ["This method has missed carriers that trap themselves on low-spin Co in its oxides, so it may miss one on Ru here, and a level near a band edge may in truth be deeper.", "Two or more of the vacancy's holes can bond the anions around it in many ways, and the search began from few of those. In our tests on cations' vacancies a wider one lowered some states by over 1 eV, and changed the stable charges of 25 of 38, mostly by adding a positive one low in the gap. So at the charges that hold that many holes the energy may be too high, and a stable charge or a level may be missing or wrong."], "caution": "Some of these results are doubtful; see the notes after them.", "values": {"host_band_gap_eV": 0.91, "stable_charges": [0, -1, -2], "further_charges_may_be_stable": true, "transition_levels": [{"charges": "0/-1", "above_valence_band_eV": null, "below_conduction_band_eV": null}, {"charges": "-1/-2", "above_valence_band_eV": 0.55, "below_conduction_band_eV": 0.37}], "formation_energy_with_fermi_level_at_valence_band_top_eV": {"0": null, "-1": 2.98, "-2": 3.53, "-3": 4.78}, "formation_energy_with_fermi_level_in_mid_gap_eV": 2.53, "growth_for_these_energies": {"favours_the_defect": "most", "chemical_potentials_from_elements_at_0_K_eV": {"Mo": -0.9}, "in_equilibrium_with": ["solid MoSe₂ from the Materials Project", "solid RuSe₂ from the Materials Project"]}, "opposite_growth": {"chemical_potentials_from_elements_at_0_K_eV": {"Mo": 0.0}, "in_equilibrium_with": ["elemental Mo"], "adds_to_formation_energy_eV": 0.9}, "unpaired_electrons": {"-1": 1, "-2": 0}, "capture_of_a_carrier": {"charge_before": -2, "captures": "hole", "zero_phonon_line_eV": 0.55, "relaxation_energy_eV": 0.09, "mean_phonon_energy_meV": 21, "huang_rhys_factor": 4.2, "classical_barrier_to_nonradiative_capture_eV": 0.61, "emission_peak_if_radiative_eV": 0.46, "emission_width_at_300_K_eV": 0.16}}, "structure": {"cell": {"a": 6.705, "b": 6.709, "c": 6.814, "alpha": 92.14, "beta": 94.38, "gamma": 94.02}, "sites": [["Ru", "2i", 0.0504, 0.4108, 0.238], ["Mo", "2i", 0.0845, 0.7625, 0.448], ["Mo", "2i", 0.2633, 0.4589, 0.5906], ["Se", "2i", 0.1222, 0.285, 0.8825], ["Se", "2i", 0.2304, 0.1311, 0.3809], ["Se", "2i", 0.2769, 0.7873, 0.7835], ["Se", "2i", 0.3705, 0.6265, 0.2716]], "relaxed_in": "r²SCAN", "starting_structure": "a calculated one from the Materials Project"}, "ground_state": {"method": "r²SCAN", "program": "our DFT code", "energy_above_hull_meV_per_atom": 0, "magnetic_order": "none"}, "notes_on_the_results": {"notes": ["Charges from +2 to −4 were calculated, in a supercell of 56 atoms whose images lie 10.9 Å apart. There, at one mean-value k-point, away from Γ, VASP relaxed 17 defect structures with PBEsol, and then, with r²SCAN, the best at each charge that the defect held. A relaxation stops, often at its first step in the second functional, once it is predicted to gain under 4 meV more in the first or 8 meV in the second, and that gain is counted. One that runs out of steps may have up to 50 meV left. The size correction (after Kumagai and Oba) uses a static permittivity of 13.6 to 18.0 by axis. Of two sites it is on the one that is lowest at a charge of 0, by 0.10 eV in PBEsol. Its other charges were started only there, and on another site its levels may differ.", "Aligned by the mean electrostatic potential, HSE06's valence-band top lies 0.16 eV below r²SCAN's, and its conduction-band bottom 0.16 eV above r²SCAN's, whose gap is 0.59 eV with the supercell's settings. Unless it is said below, a deep level stays put while those edges move, so its depth changes by that edge's shift.", "The level (0/−1) isn't given: a further hole may well be held like the one before it, but this method can't show how deeply. It isn't known whether the defect can turn positive.", "At a charge of −1, with one unpaired electron and 50% of the atoms' spin on two Ru, its 5 nearest Se (at first 2.52 to 2.67 Å away) move about 0.05 Å inwards, its 2 nearest Mo (at first 2.62 to 2.67 Å away) move about 0.05 Å inwards, and its 2 nearest Ru (at first 2.67 to 2.70 Å away) move about 0.05 Å inwards. At a charge of −2, its 5 nearest Se (at first 2.52 to 2.67 Å away) move about 0.05 Å inwards, its 2 nearest Mo (at first 2.62 to 2.67 Å away) move about 0.1 Å inwards, and its 2 nearest Ru (at first 2.67 to 2.70 Å away) move by under 0.05 Å on average.", "At a charge of −2 the defect can capture a hole from the valence-band top, which frees 0.55 eV. The atoms then move, by 1.8 amu^½ Å in mass-weighted distance, and give 0.09 eV to phonons, so the emission peaks at 0.46 eV. By the forces that set off that motion, the phonons' mean energy is 21 meV, and so the Huang–Rhys factor is 4.2. That makes the band 0.10 eV wide at half its height in the cold, and 0.16 eV at 300 K. The two states' parabolas cross 0.61 eV up, which is the classical barrier to capture without light. Any error in HSE06's gap passes into these energies. Stiff modes rule the phonons' mean energy, so the Huang–Rhys factor is a lower bound. In our tests in GaN, this method's emission peaks were 0.15 to 0.9 eV too low.", "These further numbers aren't settled. By r²SCAN's own states, at +2, +1, 0, −1, −2 and −3, (0/−1) lies 0.07 eV inside the valence band. A carrier in a wide orbital is counted from its band edge there, and moves with it from r²SCAN to HSE06. The energy of so spread a hole depends on the cell. At its one k-point, the perfect crystal's highest filled level lies 0.12 eV below the valence-band top.", "These numbers aren't settled, and are only for information. With the Fermi level at the valence-band top, the formation energy came out at 2.93 eV or less at a charge of 0. A bound isn't a run's energy, but that of the next charge with a weakly bound carrier added.", "With the Fermi level at the valence-band top, the formation energy is 3.48 eV at a charge of +2 and 3.19 eV at +1. By these runs those charges are never stable, and in a larger cell the defect may not keep them.", "The remaining notes are on the crystal's structure and ground state.", "At its size, the gap in r²SCAN is typically 20 to 40% too narrow, by our tests, and can be under half the real one."], "on_the_method": {"known_error": "This sort of defect wasn't checked systematically, but donors' levels deeper than 0.1 eV were 0.4 eV from measured ones on average, and anion vacancies' 0.6 eV; formation energies were 0.5 eV off for Schottky and Frenkel pairs, nearly all in halides, and a like calculation of neutral oxygen vacancies was 0.8 eV off."}}, "run_times": {"this_property": ["Our DFT code, r²SCAN single point (14 atoms, 36 k-points): 13 s on 4 vCPUs (AMD EPYC).", "Our DFT code, HSE06 single point with band energies (14 atoms, 48 k-points, bands at 1 k-point): 6.0 min on 16 vCPUs (AMD EPYC).", "Our DFT code, HSE06 single point (14 atoms, 48 k-points): 3.4 min on 16 vCPUs (Intel Xeon).", "Our DFT code, r²SCAN single point with band energies (14 atoms, 72 k-points, bands at 4 k-points): 12 s on 16 vCPUs (Intel Xeon).", "Our DFT code, r²SCAN DFPT Γ-point phonons, permittivity and Born charges with their ground state (14 atoms, 128 k-points, further k-points of its own for the field's response): 6.6 min on 16 vCPUs (AMD EPYC).", "pydefect, finite-size charge corrections, 20 runs: 2 to 6 s each on 4 vCPUs, summing to 50 s.", "Its runs, timed or not, include those on the perfect crystal, and any on an element, but not those behind its hull of competing phases."]}}